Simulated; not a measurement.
{"formula": "CuPdRh2O6", "space_group": "Cmmm", "property": "electric field gradients and quadrupole couplings", "method": {"name": "r²SCAN+U (U = 3 eV on Cu)", "program": "dft", "known_error": "In our tests on 74 crystals, none a known magnet or with a U, 83 quadrupole couplings lay typically 10% from the measured ones, but small ones can be far off, and in four salts with nearly degenerate d orbitals Fe's Mössbauer splittings were mostly 1.6 to 3 times too large."}, "notes": ["The gradients are for atoms at rest. Vzz is the tensor's principal value of largest size. A coupling is the size of eQVzz/h, for the isotope's tabulated quadrupole moment Q (Stone, IAEA, INDC(NDS)-0833, 2021). A site's number counts its element's sites in the structure's order.", "The gradients are those of the magnetic state, whose order, uneven filling of the orbitals or slight distortion can give a site a gradient or an asymmetry that the structure's symmetry forbids. Where it makes a site's atoms differ, the largest is given. An NQR line leaves out the hyperfine field of that order, which would split it.", "The remaining notes are on the crystal's structure and ground state.", "r²SCAN+U can choose the wrong magnetic order, or give one to a crystal that really has none."], "caution": "Some of these results are doubtful; see the notes after them.", "values": {"sites": {"Cu": {"Vzz_1e21_V_per_m2": -14.3, "asymmetry": 0.02, "Vzz_axis": "along a", "isotope": "63Cu", "quadrupole_coupling_size_MHz": 76.2, "highest_NQR_line_MHz": 38.1}, "Pd": {"Vzz_1e21_V_per_m2": null}, "Rh": {"Vzz_1e21_V_per_m2": 11.8, "asymmetry": 0.06}, "O1": {"Vzz_1e21_V_per_m2": -7.01, "asymmetry": 0.48, "isotope": "17O", "quadrupole_coupling_size_MHz": 4.34, "highest_NQR_line_MHz": 1.25}, "O2": {"Vzz_1e21_V_per_m2": -6.67, "asymmetry": 0.25, "isotope": "17O", "quadrupole_coupling_size_MHz": 4.13, "highest_NQR_line_MHz": 1.22}}}, "structure": {"cell": {"a": 7.219, "b": 9.923, "c": 3.063}, "sites": [["Cu", "2a", 0, 0, 0], ["Pd", "2b", 0.5, 0, 0], ["Rh", "4f", 0.25, 0.25, 0.5], ["O", "4j", 0, 0.1422, 0.5], ["O", "8p", 0.1885, 0.3629, 0]], "relaxed_in": "r²SCAN+U (U = 3 eV on Cu)", "starting_structure": "a calculated one from the Open Quantum Materials Database"}, "ground_state": {"method": "r²SCAN+U", "program": "dft", "energy_above_hull_meV_per_atom": 83, "magnetic_order": "ferromagnetic", "kind_of_order_is_decided_in_this_method": false}, "notes_on_the_results": {"notes": ["In 10²¹ V/m², Vzz comes out as +7.0 (asymmetry 0.55) at Pd. That isn't given as a value, since it's what is left of large parts that cancel, on which our codes have disagreed.", "By Löwdin's projections, Cu's d orbitals hold 9.32 electrons, and dxy + dx²−y² − (dxz + dyz)/2 − dz² is −0.60, with z along the axis of Vzz. These counts move charge from anions to cations, so they compare only between sites with like neighbours, and to about 0.03 electron. A positive imbalance makes Vzz more positive, but uneven p orbitals, which aren't counted, often outweigh it.", "At Rh, O1 and O2, a coarser mesh of k-points may change the gradient by up to a quarter, or by 0.04 × 10²¹ V/m² where it is small.", "The remaining notes are on the crystal's structure and ground state.", "The magnetic order is undecided, since the lowest states are too close to rank with confidence.", "The electrons with a U may settle in several states, and this is the lowest that a search found in this cell.", "The crystal comes out as a metal with its U, which suits insulators: a U favours moments, and an order of charges or orbitals that would open a gap can be missed.", "The ground state leaves out spin–orbit coupling, which is strong on Rh, and can change or remove the moments, and with them the order and any gap."]}, "run_times": {"this_property": ["r²SCAN+U single point with electric field gradients, 2 runs (10 atoms, spin-polarised): 51 s (1,782 k-points) and 96 s (3,648 k-points) on 16 vCPUs (AMD EPYC).", "r²SCAN+U single point (10 atoms, 768 k-points, spin-polarised): 35 s on 16 vCPUs (AMD EPYC).", "Together these used 49 vCPU-minutes."]}}